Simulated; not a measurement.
{"formula": "Zr5Cu4Zn", "space_group": "P4/mmm", "property": "plasma frequency and Fermi velocity", "method": {"name": "r²SCAN", "program": "The DFT code and BoltzTraP2 26.3.1", "known_error": "In our tests on 28 metals, its plasma frequencies missed the measured ones by 13% in the median and were mostly too high, most of all in the magnets Fe and FeSn, at 1.7 and 2.6 times the measured."}, "notes": ["BoltzTraP2 interpolated the bands from 304 irreducible k-points. The sums over the Fermi surface are at 300 K, without spin–orbit coupling. The plasma frequency is Drude's, unscreened. All electrons are taken to have one mean free path λ, which isn't calculated. Correlations that make electrons heavier are left out.", "These are the figures of the magnetic order that is given, and can change much with that order.", "The remaining notes are on the crystal's structure and ground state.", "r²SCAN can give a metal moments that are too large, or that the real one lacks, and can choose the wrong order."], "caution": "The crystal's structure or ground state is in some doubt; see the notes after the results.", "structure": {"cell": {"a": 3.265, "c": 16.454}, "sites": [["Zr", "1a", 0, 0, 0], ["Zr", "2g", 0, 0, 0.1983], ["Zr", "2g", 0, 0, 0.3961], ["Cu", "2h", 0.5, 0.5, 0.0975], ["Cu", "2h", 0.5, 0.5, 0.2999], ["Zn", "1d", 0.5, 0.5, 0.5]], "relaxed_in": "r²SCAN", "starting_structure": "a calculated one from the Alexandria database"}, "values": {"plasma_frequency_eV": 3.37, "rms_fermi_velocity_1e5_m_per_s": 3.58, "resistivity_times_mean_free_path_1e-16_ohm_m2": 16.9, "lowest_plasma_frequency_eV": 2.71, "highest_plasma_frequency_eV": 3.65, "resistivity_times_mean_free_path_along_best_axis_1e-16_ohm_m2": 14.2, "resistivity_times_mean_free_path_along_worst_axis_1e-16_ohm_m2": 27.4, "spin_polarisation_of_current_percent": -23}, "ground_state": {"method": "r²SCAN", "program": "dft", "energy_above_hull_meV_per_atom": 44, "magnetic_order": "ferromagnetic", "kind_of_order_is_decided_in_this_method": false}, "notes_on_the_results": {"notes": ["The plasma frequency is 3.65 eV in the ab plane and 2.71 along c, with a root mean square of 3.37.", "The resistivity times λ is 14.2 × 10⁻¹⁶ Ω m² in the ab plane and 27.4 along c, with a harmonic mean of 16.9.", "The mean plasma frequency is 2.09 eV for the majority spin and 2.64 eV for the minority spin, which add in squares. In these sums the two spins have 0.30 and 0.29 states per eV and atom, with root-mean-square velocities of 3.13 and 3.99 × 10⁵ m/s. With one relaxation time, the current's spin polarisation is 23%, in favour of the minority spin.", "The remaining notes are on the crystal's structure and ground state.", "The magnetic order is undecided, since the lowest states are too close to rank with confidence."]}, "run_times": {"this_property": ["r²SCAN single point with band energies, 5 runs (10 atoms, 484 k-points, spin-polarised): from 17 s (bands at 56 k-points) to 43 s (bands at 320 k-points) on 16 vCPUs (AMD EPYC), summing to 2.6 min.", "BoltzTraP2, band interpolation and Boltzmann transport, 3 runs (10 atoms, 17 bands): from 8 s (56 irreducible k-points) to 10 s (304 irreducible k-points) on 4 vCPUs (AMD EPYC), summing to 26 s.", "Together these used 44 vCPU-minutes."]}}